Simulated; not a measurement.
{"material": "amorphous SiO₂/largely crystalline HfO₂ with an oxide layer of 50% Dy and 50% P", "family": "dipole layers between amorphous silica and largely crystalline hafnia", "design": {"dopant": "Dy", "codopant": "P", "share": 50}, "added_cations_1e14_per_cm2": {"Dy": 3.63, "P": 3.63}, "method": "Learned potentials made this structure. NEP89 quenched the two films, and PET-MAD relaxed them, and then, with every mass set to 25 u, melted the middle of the stack at 5000 K, held it at 3200 K for 4.5 ps, cooled it to 1400 K in 9 ps and then to 100 K, and relaxed it. r²SCAN in our DFT code at 500 eV (PAW, Γ point, dipole correction) then relaxed it for up to 12 steps, towards 0.12 eV/Å. Atoms tagged 0 stayed where the potentials put them, and those tagged 2 moved as one body. The undoped stacks' and crystalline oxides' values were calculated beforehand in our DFT code, with the same PAW files. A threshold shift is the vacuum step of a blank, which is the same stack with a layer of HfO₂, less this stack's. The learned potential is poor for open 4f shells, so it melted Y in place of Dy, and only the DFT relaxation tells the two apart. There Dy is trivalent, with its 4f electrons held in the core, so their levels are left out of the gap. In trials with P alone, no chain of bonds joined the silica to the hafnia in 3 of 16 cells. The shift of such a cell is that of two separate faces with the oxide between them, and not of a bonded gate stack.", "check_against_measurements": "This method missed its check: for six elements, differences between mean shifts were 0.32 V off, where 0.25 was allowed and predicting no change gives 0.44. That supports a large change's direction, and not its size. The other quantities are unchecked. Measured with Dy alone, in other stacks: about −0.25 V from a 1 nm cap, of which an unknown share reached the interface (Van Elshocht et al., Journal of Vacuum Science and Technology B 27, 209, 2009). No measured shift was compared for P.", "limits": "There is no silicon channel, gate metal or fixed charge, and the layer was put at the interface by hand. The potentials have no explicit long-range electrostatics. PET-MAD's energies favour large dipoles more than r²SCAN's do, so it probably exaggerates differences between layers. The slab's free faces can set its gap. The melt's height is fixed by an assumed volume for each oxide, which the added thickness mostly repeats.", "note": "This is one small glass. Its step scatters from glass to glass by 0.6 to 1.2 V, depending on the layer, so only the mean of many is a prediction. A state's shares are as our DFT code divides it among the atoms, and another division would give other shares.", "caution": "Some of these results are doubtful; see the notes after them.", "zero_of_the_shifts": "The blank only adds HfO₂ to HfO₂, which should shift nothing, yet its vacuum step lies 0.26 ± 0.05 V from that of the stack with no layer, for an unknown cause. So the zero of these shifts is unsure by about that much, and those from the blank were mostly more negative than the measured ones. This layer's mean shift is negative from the blank and positive from the stack with no layer, so the calculation doesn't show which way it moves a threshold.", "threshold_shift_of_all_cells_V": {"mean": -0.204, "standard_error": 0.08, "cells": 128, "mean_from_the_stack_with_no_layer": 0.061}, "r2SCAN": {"vacuum_step_hafnia_less_silica_eV": 0.222, "slab_gap_eV": 3.386, "highest_filled_state_shares": {"O": 0.95, "Si": 0.0, "Hf": 0.05, "Dy": 0.0, "P": 0.0}, "lowest_empty_state_shares": {"O": 0.62, "Si": 0.33, "Hf": 0.0, "Dy": 0.05, "P": 0.0}, "threshold_shift_V": -1.867, "largest_force_left_eV_per_angstrom": 0.362, "dopants": {"Dy": {"effective_coordination_number": 4.43, "oxygen_bond_angstrom": 2.199, "share_of_its_oxygens_on_Si": 0.35, "share_of_its_oxygens_on_Hf": 0.35}, "P": {"effective_coordination_number": 3.92, "oxygen_bond_angstrom": 1.54, "share_of_its_oxygens_on_Si": 0.0, "share_of_its_oxygens_on_Hf": 0.6}}, "Si_O_Si_bridges": 45, "oxygens_on_one_Si": 5, "O_O_bonds": 0}, "structure_from_the_learned_potentials": {"cell_angstrom": [10.5, 10.5, 30.0], "elements": "O O O O O O Si Si Si O O O Si O Si Si Si Si O O O O O Si O O O Si O O Si O O O Si O O O Si O O Si O O O O O Si Si O Si O O O O O Si O O Si O Si O Si Si Si O O Si O O O O Hf Hf O Hf Hf O O Hf O O O Hf O O O O O O O Hf O Hf O O O O O Hf Hf O O O Hf Hf Hf O Hf O Hf O O O Hf O Hf O O O O O Hf O O O O O Hf O O Hf O Hf O O O Hf O O Hf Hf O O Dy P O O Dy Dy O O P O O P O O O P O Dy O O O O O", "tags": "110011000000110100011000011101011011011011000001000010111000010101010111122221121222212121222121212221222112111121121212212111122212111111112212111111111111111111111111", "positions_angstrom": [[1.975, 4.864, 13.329], [3.103, 5.365, 10.786], [2.245, 6.961, 6.077], [9.739, 0.756, 5.291], [1.354, 1.005, 11.346], [7.559, 10.216, 9.906], [4.377, 3.445, 6.859], [8.325, 4.834, 6.639], [2.793, 5.748, 7.006], [3.972, 4.904, 6.227], [1.731, 2.239, 8.929], [9.006, 8.667, 5.619], [5.365, 10.406, 12.132], [4.274, 9.403, 12.711], [6.05, 4.673, 8.867], [8.056, 0.225, 11.393], [5.438, 9.182, 6.695], [8.047, 7.608, 6.416], [8.058, 1.578, 7.062], [3.479, 3.092, 11.98], [3.647, 7.841, 10.684], [2.16, 9.079, 7.828], [0.265, 2.458, 6.867], [9.608, 6.411, 8.65], [4.755, 3.789, 8.419], [6.933, 3.823, 9.929], [3.163, 7.175, 13.289], [0.617, 10.011, 11.403], [3.973, 8.956, 6.02], [8.621, 4.329, 11.909], [6.451, 1.424, 6.939], [7.884, 1.849, 11.465], [4.488, 3.134, 14.539], [10.213, 9.863, 7.498], [8.787, 5.991, 11.756], [1.177, 3.688, 11.088], [1.187, 9.284, 5.42], [5.446, 5.988, 9.637], [4.761, 2.859, 12.996], [9.506, 5.06, 7.752], [9.264, 6.152, 10.178], [2.442, 4.414, 11.922], [5.422, 9.258, 8.338], [1.712, 4.614, 7.478], [3.032, 2.526, 6.745], [6.487, 8.022, 6.289], [5.645, 2.652, 6.227], [3.882, 6.445, 9.848], [9.346, 2.083, 6.201], [3.34, 6.514, 8.318], [2.411, 8.58, 6.292], [6.914, 4.845, 7.486], [6.928, 10.07, 12.379], [8.411, 7.38, 8.025], [0.56, 9.532, 9.902], [9.571, 10.276, 11.831], [1.54, 2.296, 10.489], [0.404, 7.352, 8.421], [8.251, 6.157, 5.702], [1.647, 2.975, 7.5], [6.047, 0.08, 6.136], [3.166, 8.314, 12.2], [5.942, 1.275, 8.472], [7.404, 3.416, 11.425], [10.173, 9.781, 5.877], [6.034, 10.406, 9.31], [8.738, 3.546, 5.718], [5.052, 0.148, 10.577], [0.667, 8.96, 8.442], [6.068, 3.648, 12.409], [1.639, 9.042, 12.208], [5.097, 1.251, 13.019], [5.949, 6.88, 20.686], [2.064, 4.409, 23.177], [9.061, 4.402, 23.183], [0.312, 0.267, 22.885], [0.317, 6.992, 24.278], [7.207, 8.42, 20.619], [5.488, 9.41, 21.099], [7.315, 5.518, 22.898], [9.106, 10.456, 19.013], [7.315, 0.269, 22.892], [5.566, 5.848, 24.709], [0.296, 2.989, 22.694], [3.813, 1.739, 24.278], [8.632, 6.89, 20.418], [2.062, 0.599, 24.695], [3.628, 3.936, 18.871], [5.561, 3.037, 24.662], [2.158, 7.02, 20.556], [2.072, 8.292, 24.641], [3.831, 8.241, 22.69], [0.308, 1.74, 24.277], [0.692, 3.673, 18.747], [3.822, 6.994, 24.278], [9.984, 6.588, 12.63], [9.068, 8.289, 24.655], [4.092, 6.616, 18.829], [2.068, 5.852, 24.701], [2.056, 3.039, 24.644], [5.567, 9.654, 23.173], [0.13, 7.746, 20.506], [9.064, 0.594, 24.703], [3.817, 0.269, 22.883], [5.572, 8.29, 24.653], [7.192, 5.28, 20.438], [1.911, 0.077, 19.483], [5.567, 4.403, 23.186], [7.877, 1.484, 18.505], [3.997, 2.908, 20.557], [2.272, 1.796, 20.433], [6.065, 0.818, 18.382], [5.559, 0.594, 24.701], [10.351, 1.197, 19.937], [2.002, 4.3, 21.009], [7.311, 1.74, 24.285], [2.153, 9.435, 21.124], [9.063, 9.653, 23.176], [5.184, 1.526, 19.977], [9.07, 5.847, 24.707], [3.821, 2.99, 22.697], [1.671, 2.54, 15.948], [3.819, 5.516, 22.893], [7.184, 8.646, 16.201], [1.997, 5.33, 17.125], [5.592, 4.225, 21.087], [7.233, 9.553, 18.935], [9.055, 3.037, 24.661], [7.309, 2.987, 22.7], [2.065, 9.658, 23.17], [9.039, 9.43, 20.954], [0.314, 5.515, 22.892], [3.879, 8.257, 20.482], [1.443, 0.609, 17.534], [0.292, 3.007, 20.574], [9.057, 4.171, 20.947], [0.114, 0.56, 15.422], [6.146, 10.317, 16.516], [2.326, 5.452, 19.283], [3.612, 9.604, 19.037], [0.311, 8.24, 22.692], [7.32, 6.994, 24.284], [0.07, 5.012, 17.511], [7.321, 8.238, 22.695], [0.427, 8.547, 15.364], [0.985, 6.702, 14.064], [8.559, 5.562, 15.81], [6.17, 8.073, 14.699], [4.776, 1.932, 17.13], [5.974, 6.315, 13.691], [3.547, 3.755, 16.634], [4.868, 5.568, 16.603], [7.318, 6.576, 12.087], [9.905, 9.621, 15.64], [6.368, 5.357, 18.588], [7.564, 5.235, 14.734], [1.518, 1.04, 16.08], [8.597, 4.578, 17.005], [8.391, 6.981, 16.368], [2.618, 0.294, 15.326], [5.334, 6.276, 17.876], [9.295, 9.65, 17.078], [4.697, 0.821, 15.347], [0.362, 9.161, 19.174], [8.644, 9.528, 14.799], [0.322, 6.289, 18.982], [10.097, 5.506, 15.405], [5.971, 7.62, 17.567]]}, "structure_after_r2SCAN": {"cell_angstrom": [10.5, 10.5, 30.0], "elements": "O O O O O O Si Si Si O O O Si O Si Si Si Si O O O O O Si O O O Si O O Si O O O Si O O O Si O O Si O O O O O Si Si O Si O O O O O Si O O Si O Si O Si Si Si O O Si O O O O Hf Hf O Hf Hf O O Hf O O O Hf O O O O O O O Hf O Hf O O O O O Hf Hf O O O Hf Hf Hf O Hf O Hf O O O Hf O Hf O O O O O Hf O O O O O Hf O O Hf O Hf O O O Hf O O Hf Hf O O Dy P O O Dy Dy O O P O O P O O O P O Dy O O O O O", "tags": "110011000000110100011000011101011011011011000001000010111000010101010111122221121222212121222121212221222112111121121212212111122212111111112212111111111111111111111111", "positions_angstrom": [[1.977, 4.729, 13.275], [3.042, 5.391, 10.744], [2.245, 6.961, 6.077], [9.739, 0.756, 5.291], [1.383, 1.022, 11.304], [7.551, 10.202, 9.893], [4.377, 3.445, 6.859], [8.325, 4.834, 6.639], [2.793, 5.748, 7.006], [3.972, 4.904, 6.227], [1.731, 2.239, 8.929], [9.006, 8.667, 5.619], [5.314, 10.334, 12.064], [4.246, 9.349, 12.709], [6.05, 4.673, 8.867], [8.035, 0.228, 11.383], [5.438, 9.182, 6.695], [8.047, 7.608, 6.416], [8.058, 1.578, 7.062], [3.233, 2.968, 11.555], [3.625, 7.844, 10.682], [2.16, 9.079, 7.828], [0.265, 2.458, 6.867], [9.608, 6.411, 8.65], [4.755, 3.789, 8.419], [7.02, 3.811, 9.816], [3.066, 7.115, 13.24], [0.616, 10.074, 11.376], [3.973, 8.956, 6.02], [8.534, 4.303, 11.914], [6.451, 1.424, 6.939], [7.805, 1.839, 11.427], [4.234, 3.213, 14.147], [10.213, 9.863, 7.498], [8.758, 5.962, 11.764], [1.036, 3.712, 10.939], [1.187, 9.284, 5.42], [5.425, 5.961, 9.665], [4.578, 2.824, 12.663], [9.506, 5.06, 7.752], [9.232, 6.142, 10.171], [2.232, 4.47, 11.774], [5.422, 9.258, 8.338], [1.712, 4.614, 7.478], [3.032, 2.526, 6.745], [6.487, 8.022, 6.289], [5.645, 2.652, 6.227], [3.871, 6.465, 9.845], [9.346, 2.083, 6.201], [3.34, 6.514, 8.318], [2.411, 8.58, 6.292], [6.914, 4.845, 7.486], [6.878, 10.087, 12.351], [8.411, 7.38, 8.025], [0.538, 9.528, 9.893], [9.559, 10.328, 11.79], [1.785, 2.344, 10.54], [0.404, 7.352, 8.421], [8.251, 6.157, 5.702], [1.647, 2.975, 7.5], [6.047, 0.08, 6.136], [3.09, 8.299, 12.199], [5.942, 1.275, 8.472], [7.357, 3.399, 11.341], [10.173, 9.781, 5.877], [6.04, 10.398, 9.296], [8.738, 3.546, 5.718], [4.997, 0.056, 10.514], [0.667, 8.96, 8.442], [5.868, 3.61, 12.086], [1.621, 9.08, 12.174], [4.926, 1.244, 12.797], [5.822, 6.931, 20.274], [1.949, 4.435, 22.8], [8.946, 4.428, 22.806], [0.197, 0.293, 22.508], [0.202, 7.018, 23.902], [7.085, 8.477, 20.247], [5.363, 9.449, 20.709], [7.2, 5.544, 22.521], [9.047, 10.496, 18.668], [7.2, 0.295, 22.515], [5.451, 5.874, 24.332], [0.181, 3.015, 22.317], [3.698, 1.765, 23.901], [8.495, 6.933, 20.025], [1.947, 0.625, 24.318], [3.479, 3.99, 18.459], [5.446, 3.063, 24.286], [2.039, 7.039, 20.202], [1.957, 8.318, 24.264], [3.716, 8.267, 22.313], [0.193, 1.766, 23.9], [0.657, 3.679, 18.38], [3.707, 7.02, 23.901], [10.023, 6.48, 12.602], [8.953, 8.315, 24.278], [3.904, 6.656, 18.427], [1.953, 5.878, 24.324], [1.94, 3.065, 24.267], [5.452, 9.68, 22.797], [0.013, 7.785, 20.162], [8.949, 0.62, 24.326], [3.702, 0.295, 22.506], [5.457, 8.316, 24.276], [7.063, 5.322, 20.044], [1.805, 0.102, 19.142], [5.452, 4.429, 22.809], [7.878, 1.561, 18.096], [3.893, 2.966, 20.166], [2.193, 1.828, 20.049], [6.057, 0.944, 17.986], [5.444, 0.62, 24.324], [10.255, 1.216, 19.647], [1.903, 4.338, 20.628], [7.196, 1.766, 23.908], [2.017, 9.448, 20.752], [8.948, 9.679, 22.799], [5.104, 1.616, 19.55], [8.955, 5.873, 24.33], [3.706, 3.016, 22.32], [1.64, 2.384, 15.51], [3.704, 5.542, 22.516], [7.083, 8.664, 15.961], [1.737, 5.378, 16.602], [5.473, 4.272, 20.7], [7.134, 9.652, 18.564], [8.94, 3.063, 24.284], [7.194, 3.013, 22.323], [1.95, 9.684, 22.793], [8.928, 9.461, 20.579], [0.198, 5.541, 22.515], [3.766, 8.283, 20.11], [1.125, 0.657, 17.24], [0.19, 3.033, 20.226], [8.958, 4.2, 20.54], [0.026, 0.431, 15.028], [6.078, 10.39, 16.149], [2.167, 5.489, 18.926], [3.461, 9.611, 18.654], [0.196, 8.266, 22.316], [7.204, 7.02, 23.908], [-0.132, 4.993, 17.238], [7.206, 8.264, 22.318], [0.343, 8.425, 15.206], [0.955, 6.512, 14.155], [8.296, 5.438, 15.633], [6.043, 8.057, 14.496], [4.681, 2.026, 16.748], [5.766, 6.263, 13.602], [3.36, 3.803, 16.244], [4.695, 5.674, 16.192], [7.294, 6.551, 12.106], [9.805, 9.511, 15.326], [6.154, 5.369, 18.206], [7.247, 5.032, 14.636], [1.384, 0.919, 15.771], [8.374, 4.552, 16.898], [8.187, 6.897, 16.083], [2.504, 0.057, 15.204], [5.158, 6.322, 17.51], [9.139, 9.625, 16.733], [4.508, 0.804, 15.083], [0.251, 9.168, 18.807], [8.585, 9.362, 14.448], [0.196, 6.3, 18.66], [9.797, 5.299, 15.153], [5.824, 7.673, 17.286]]}, "notes_on_the_results": {"known_limit": "Where our DFT code holds a lanthanide's 4f shell in the core, it uses pslibrary's PAW files with an added f projector. That projector was set by agreement with VASP, so a repeat in VASP isn't wholly independent. "}, "run_times": ["melt and quench of 2 cells with the learned potential PET-MAD, 64 runs (168 atoms): 2,572 to 6,268 s each on 4 vCPUs (AMD EPYC, Intel Xeon).", "r²SCAN relaxation in our DFT code, 128 runs (168 atoms): 143 to 1,090 s each on 16 vCPUs (AMD EPYC, Intel Xeon).", "HSE06 single point in our DFT code, 4 runs (168 atoms): 658 to 1,428 s each on 16 vCPUs (AMD EPYC, Intel Xeon)."]}